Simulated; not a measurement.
{"formula": "Ta3VMo2", "space_group": "P4/mmm", "property": "optical response and colour of a metal", "method": {"name": "r²SCAN", "program": "dft", "known_error": "In our tests on 21 metals, its reflectance near 633 nm missed the measured one by 4 percentage points in the median, but by 19 to 28 in copper, TiN and AuAl₂, and in an earlier test by 38 in VN."}, "notes": ["The spectrum is that of independent particles, without local fields or spin–orbit coupling. The free electrons' damping isn't calculated, but taken as 0.1 eV. The transitions between bands are smeared by 0.1 eV, and their lifetimes, which would smooth peaks and dips, are left out.", "A reflectance is a flat surface's at normal incidence, and the colour is that of its mirror reflection in daylight. They and ε are means over polarisations. The film is free-standing and has that mean ε, and the sunlight is AM1.5G. The sphere is far smaller than the wavelength, and a value for a range is a mean over photon energy.", "These are the figures of the magnetic order that is given, and can change much with that order. The plasma energy and colour can be far off if the moments are false.", "The lowest plasmon is taken as the first energy at which ε₁ rises through zero with an ε₂ under 2, or under 5 if that zero is sharp. The strongest peak of energy loss can lie far higher. Over 8 eV ε₁ often grazes zero, so the plasmon can be many eV wide, and another zero could have counted. Its energy hasn't been tested against measurement.", "The remaining notes are on the crystal's structure and ground state.", "A non-collinear magnetic order, of which none was calculated, may be lower.", "r²SCAN can give a metal moments that are too large, or that the real one lacks, and can choose the wrong order."], "values": {"unscreened_plasma_energy_of_free_electrons_eV": 4.76, "least_unscreened_plasma_energy_over_polarisations_eV": 3.55, "polarisation_of_plasmon_and_onset": "across c", "lowest_plasmon_eV": 11.08, "interband_onset_eV": null, "reflectance_percent": {"450 nm": 50, "550 nm": 50, "633 nm": 53, "650 nm": 54}, "permittivity_at_633_nm": {"ε1": -0.88, "ε2": 18}, "interband_ε2": {"0.5 eV": 122, "0.75 eV": 78, "1 eV": 64, "1.25 eV": 30, "1.5 eV": 21, "2 eV": 18, "3 eV": 20, "5 eV": 17}, "plasmonic_quality_−ε1/ε2_at_633_nm": 0.05, "colour_CIELAB": {"L*": 77, "a*": 1, "b*": 1, "C*": 2}, "sunlight_absorbed_by_an_opaque_piece_percent": 36, "daylight_through_a_10_nm_film_percent": 24, "width_of_hyperbolic_range_eV": 0.0, "absorption_of_a_small_sphere_in_water_um2_per_um3": {"400 to 700 nm": 12, "700 to 1350 nm": 4.4}, "mean_interband_ε2_from_800_to_2500_nm": 60}, "structure": {"cell": {"a": 3.217, "c": 9.584}, "sites": [["Ta", "1a", 0, 0, 0], ["Ta", "2g", 0, 0, 0.3317], ["V", "1d", 0.5, 0.5, 0.5], ["Mo", "2h", 0.5, 0.5, 0.1695]], "relaxed_in": "r²SCAN", "starting_structure": "a calculated one from the Alexandria database"}, "ground_state": {"method": "r²SCAN", "program": "dft", "energy_above_hull_meV_per_atom": 44, "magnetic_order": "antiferromagnetic"}, "notes_on_the_results": {"notes": ["The free electrons' plasma energy is 4.76 eV (5.3 across c and 3.6 along c). The plasmon is given for light polarised across c, where the crystal conducts best. That polarisation's ε₁ first rises through zero at 2.01 eV, but with an ε₂ of 18 that is too damped to count as a plasmon. The lowest zero that is sharp, or has little loss, is the plasmon at 11.08 eV.", "For light polarised across c, the ε₂ of the transitions between bands is already over 1 at 0.3 eV, the lowest energy that is looked at, so no onset is given. A clear window, in which it stays under 1 just above the plasmon, is looked for only where the plasmon lies under 5 eV.", "The absorption of a small sphere of it in water has no strong, clear peak between 0.5 and 5 eV, but rises to 31 μm² per μm³ by 5 eV. The sphere's plasmon needs ε₁ near −3.5 and a small ε₂.", "From 4.25 eV to 4.40 eV, ε₁ is negative for one polarisation and positive for another, and that is the widest of several such stretches. But to count as hyperbolic it has to be larger in size than ε₂ in both, and no such range is 0.05 eV wide. Within that stretch it comes nearest at 4.33 eV, where ε is −0.94 + 20i across c and 1.1 + 21i along c."]}, "run_times": {"this_property": ["r²SCAN single point with independent-particle optics (12 atoms, 512 k-points, 203 bands, k·p interpolation between the k-points, spin-polarised): 3.1 min on 16 vCPUs (Intel Xeon)."]}}